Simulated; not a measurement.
{"formula": "BaYAgSe3", "space_group": "Cmcm", "property": "point defect", "of": {"defect": "Ba vacancy"}, "method": {"name": "r²SCAN+rVV10 supercell at one k-point, searched from several starting structures in PBEsol, corrected for its size, and set against HSE06's band edges", "program": "VASP 6.6.1, with our DFT code for the band edges and the permittivity, and pydefect 0.10.1 for the correction", "known_error": "This sort of defect wasn't checked systematically, but donors' levels deeper than 0.1 eV were 0.4 eV from measured ones on average, and anion vacancies' 0.6 eV, and localised holes were up to 0.8 eV too deep; formation energies were 0.5 eV off for Schottky and Frenkel pairs, nearly all in halides, and a like calculation of neutral oxygen vacancies was 0.8 eV off."}, "notes": ["Charges from +2 to −2 were calculated, in a supercell of 48 atoms whose images lie 9.5 Å apart. There, at one mean-value k-point, away from Γ, VASP relaxed 26 defect structures with PBEsol, and then, with r²SCAN+rVV10, the best at each charge that the defect held. A relaxation stops, often at its first step in the second functional, once it is predicted to gain under 4 meV more in the first or 8 meV in the second, and that gain is counted. One that runs out of steps may have up to 50 meV left. The size correction (after Kumagai and Oba) uses a static permittivity of 12.8 to 16.5 by axis.", "At a charge of 0 or above, the vacancy's holes can bond the anions around it in many ways. So further starting structures brought those anions together, or moved one towards the empty site. The most promising new structures, if any, were also relaxed in r²SCAN+rVV10, and count where it finds them clearly lower. A still lower one isn't ruled out.", "Only the nearest neighbours are listed, so longer bonds may be left out.", "The remaining notes are on the crystal's structure and ground state.", "r²SCAN+rVV10 puts Cu's and Ag's filled d levels too high, so such a compound's gap is typically 0.6 to 1.1 eV too narrow, and can close."], "caution": "Some of these results are doubtful; see the notes after them.", "values": {"host_band_gap_eV": 2.07, "stable_charges": [0, -1, -2], "further_charges_may_be_stable": true, "transition_levels": [{"charges": "0/-1", "above_valence_band_eV": null, "below_conduction_band_eV": null}, {"charges": "-1/-2", "above_valence_band_eV": 0.19, "below_conduction_band_eV": 1.88}], "formation_energy_with_fermi_level_at_valence_band_top_eV": {"0": null, "-1": 2.0, "-2": 2.19}, "formation_energy_with_fermi_level_in_mid_gap_eV": 0.12, "growth_for_these_energies": {"favours_the_defect": "most", "chemical_potentials_from_elements_at_0_K_eV": {"Ba": -5.11}, "in_equilibrium_with": ["solid BaY₂Se₄ from the Materials Project", "solid AgSe₂ (structure by analogy)", "solid Ag₂Se from the Materials Project"]}, "opposite_growth": {"chemical_potentials_from_elements_at_0_K_eV": {"Ba": -4.05}, "in_equilibrium_with": ["elemental Ag", "solid BaSe from the Materials Project", "solid BaY₂Se₄ from the Materials Project"], "adds_to_formation_energy_eV": 1.06}, "unpaired_electrons": {"-1": 1, "-2": 0}}, "structure": {"cell": {"a": 4.253, "b": 14.098, "c": 10.678}, "sites": [["Ag", "4c", 0, 0.4682, 0.25], ["Ba", "4c", 0, 0.7503, 0.25], ["Y", "4a", 0, 0, 0], ["Se", "4c", 0, 0.0787, 0.25], ["Se", "8f", 0, 0.3629, 0.0494]], "relaxed_in": "r²SCAN+rVV10", "starting_structure": "a measured one from the Crystallography Open Database"}, "ground_state": {"method": "r²SCAN+rVV10", "program": "our DFT code", "energy_above_hull_meV_per_atom": 0, "magnetic_order": "none"}, "notes_on_the_results": {"notes": ["Aligned by the mean electrostatic potential, HSE06's valence-band top lies 0.32 eV below r²SCAN+rVV10's, and its conduction-band bottom 0.15 eV above r²SCAN+rVV10's, whose gap is 1.60 eV with the supercell's settings. Unless it is said below, a deep level stays put while those edges move, so its depth changes by that edge's shift.", "The level (0/−1) isn't given: a further hole may well be held like the one before it, but this method can't show how deeply. At the level (−1/−2) the hole is localised on and around one Se (one with 1 Ag, 2 Ba and 2 Y neighbours), though it is at the point of spreading. Its energy is taken from the orbital that it empties, in the distorted cell with that orbital filled, since r²SCAN would spread it out, and moves with the valence-band top from r²SCAN to HSE06. In our tests holes that spread this far over their neighbours came out 0.2 to 0.3 eV too deep in a cell of the usual size. So this acceptor may really be shallow. It isn't known whether the defect can turn positive.", "At a charge of −2, its 8 nearest Se (at first 3.22 to 3.57 Å away) move about 0.05 Å outwards, and its 2 nearest Ag (at first 3.74 Å away) move by under 0.05 Å on average. At a charge of −1 the defect has the localised hole. 26% of its orbital is on one Se, with 24% on one Ag and 12% on another Se nearby. The first Se's bond to Ag, of 2.58 Å, shortens by 0.04 Å, its 2 bonds to Y, of 2.91 Å, lengthen by between 0.06 and 0.10 Å, and its 2 bonds to Ba, of 3.38 Å, shorten by 0.01 Å. The Se moves 0.22 Å relative to those neighbours.", "At a charge of 0 it or the atoms near it can rearrange, but the best such structure that was found misses being stable by 0.33 eV where it comes nearest: one Se atom nearby moves 1.0 Å towards the site, and then has 1 Se at 2.46 Å, 1 Ag at 2.58 Å and 1 Y at 2.87 Å, while one other Se atom moves 0.9 Å towards the site.", "The following capture's numbers are only for information, and aren't settled, since the carrier is loosely trapped, and in GaN such a one's emission came out 0.8 eV too low. At a charge of −1 the defect can capture an electron from the conduction-band bottom, which frees 1.88 eV. The atoms then move, by 4.6 amu^½ Å in mass-weighted distance, and give 0.56 eV to phonons, so the emission peaks at 1.32 eV. Of that relaxation, 0.18 eV is the correction for the cell's size, mostly for the ions' polarisation beyond it. The motion and its forces are only those within the cell. By the forces that set off that motion, the phonons' mean energy is 18 meV, and so the Huang–Rhys factor is 31. That makes the band 0.24 eV wide at half its height in the cold, and 0.41 eV at 300 K. The two states' parabolas cross 0.78 eV up, which is the classical barrier to capture without light. Any error in HSE06's gap passes into these energies.", "These numbers aren't settled, and are only for information. With the Fermi level at the valence-band top, the formation energy came out at 1.97 eV or less at a charge of 0. A bound isn't a run's energy, but that of the next charge with a weakly bound carrier added.", "With the Fermi level less than 0.98 eV below the conduction-band bottom its energy is below zero, so it would form until it had pushed the Fermi level back."]}, "run_times": {"this_property": ["Our DFT code, r²SCAN single point, 2 runs (12 atoms): 15 s (48 k-points) and 25 s (144 k-points) on 4 vCPUs (AMD EPYC).", "Our DFT code, r²SCAN single point with band energies (12 atoms, 48 k-points, bands at 52 k-points): 10 s on 16 vCPUs (AMD EPYC).", "Our DFT code, r²SCAN single point with band energies, 2 runs (12 atoms): 11 s (48 k-points, bands at 8 k-points) and 13 s (81 k-points, bands at 4 k-points) on 4 vCPUs (AMD EPYC).", "Our DFT code, HSE06 single point (12 atoms, 48 k-points): 1.8 min on 16 vCPUs (AMD EPYC).", "Our DFT code, r²SCAN DFPT Γ-point phonons, permittivity and Born charges with their ground state (12 atoms, 81 k-points, further k-points of its own for the field's response): 76 s on 16 vCPUs (AMD EPYC).", "pydefect, finite-size charge corrections, 22 runs: 2 to 4 s each on 4 vCPUs, summing to 50 s.", "Its runs, timed or not, include those on the perfect crystal, and any on an element, but not those behind its hull of competing phases."]}}